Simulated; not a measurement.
{"formula": "NbW2Mo", "space_group": "F-43m", "property": "optical response and colour of a metal", "method": {"name": "r²SCAN", "program": "dft", "known_error": "In our tests on 21 metals, its reflectance near 633 nm missed the measured one by 4 percentage points in the median, but by 19 to 28 in copper, TiN and AuAl₂, and in an earlier test by 38 in VN."}, "notes": ["The spectrum is that of independent particles, without local fields or spin–orbit coupling. The free electrons' damping isn't calculated, but taken as 0.1 eV. The transitions between bands are smeared by 0.1 eV, and their lifetimes, which would smooth peaks and dips, are left out.", "A reflectance is a flat surface's at normal incidence, and the colour is that of its mirror reflection in daylight. They and ε are means over polarisations. The film is free-standing and has that mean ε, and the sunlight is AM1.5G. The sphere is far smaller than the wavelength, and a value for a range is a mean over photon energy.", "The lowest plasmon is taken as the first energy at which ε₁ rises through zero with an ε₂ under 2, or under 5 if that zero is sharp. The strongest peak of energy loss can lie far higher. Over 8 eV ε₁ often grazes zero, so the plasmon can be many eV wide, and another zero could have counted. Its energy hasn't been tested against measurement."], "values": {"unscreened_plasma_energy_of_free_electrons_eV": 7.25, "lowest_plasmon_eV": 10.78, "interband_onset_eV": null, "reflectance_percent": {"450 nm": 55, "550 nm": 54, "633 nm": 58, "650 nm": 61}, "permittivity_at_633_nm": {"ε1": -3.8, "ε2": 22}, "interband_ε2": {"0.5 eV": 49, "0.75 eV": 33, "1 eV": 35, "1.25 eV": 33, "1.5 eV": 32, "2 eV": 20, "3 eV": 23, "5 eV": 25}, "plasmonic_quality_−ε1/ε2_at_633_nm": 0.18, "colour_CIELAB": {"L*": 79, "a*": 2, "b*": 0, "C*": 2}, "sunlight_absorbed_by_an_opaque_piece_percent": 35, "daylight_through_a_10_nm_film_percent": 20, "absorption_of_a_small_sphere_in_water_um2_per_um3": {"400 to 700 nm": 11, "700 to 1350 nm": 4.0}, "mean_interband_ε2_from_800_to_2500_nm": 35}, "structure": {"cell": {"a": 6.382}, "sites": [["Nb", "4a", 0, 0, 0], ["W", "4b", 0.5, 0.5, 0.5], ["W", "4c", 0.25, 0.25, 0.25], ["Mo", "4d", 0.75, 0.75, 0.75]], "relaxed_in": "r²SCAN", "starting_structure": "a calculated one from the Open Quantum Materials Database"}, "ground_state": {"method": "r²SCAN", "program": "dft", "energy_above_hull_meV_per_atom": 2, "magnetic_order": "none"}, "notes_on_the_results": {"notes": ["The mean ε₁ first rises through zero at 2.09 eV, but with an ε₂ of 21 that is too damped to count as a plasmon. The lowest zero that is sharp, or has little loss, is the plasmon at 10.78 eV.", "Up to 8 eV, the mean ε₂ of the transitions between bands has a local peak of 26 at 5.0 eV. It is already over 1 at 0.3 eV, the lowest energy that is looked at, so no onset is given. A clear window, in which it stays under 1 just above the plasmon, is looked for only where the plasmon lies under 5 eV.", "The absorption of a small sphere of it in water has no strong, clear peak between 0.5 and 5 eV. The sphere's plasmon needs ε₁ near −3.5 and a small ε₂."]}, "run_times": {"this_property": ["r²SCAN single point with independent-particle optics (4 atoms, 1,024 k-points, 69 bands, k·p interpolation between the k-points): 31 s on 4 vCPUs (AMD EPYC)."]}}